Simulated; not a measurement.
{"formula": "CeRu2Si2", "space_group": "I4/mmm", "property": "the elastic constants, and the bulk, shear and Young's moduli", "method": {"name": "small strains, starting from the crystal as relaxed in RPBE", "program": "our DFT code", "run_in": "RPBE", "as_run": ["Our DFT code strained the relaxed crystal, in RPBE."], "in_general": "The cell is strained slightly along each independent direction, its atoms are relaxed, and the elastic constants are read from the stresses, in the ground state's own method and magnetic order. The moduli are Hill's means for a dense polycrystal at 0 K. They say how a perfect crystal gives at first, and nothing of when it yields or breaks. Our DFT code, VASP or ABINIT gives the forces and stresses, and our own scripts fit the constants to them. Outside our DFT code they also relax the atoms, and they correct VASP's stress for its cutoff."}, "notes": ["Our DFT code strained the relaxed crystal, in RPBE."], "caution": "Some of these results are doubtful; see the notes after them.", "structure": {"cell": {"a": 4.221, "c": 9.774}, "sites": [["Ce", "2a", 0, 0, 0], ["Ru", "4d", 0, 0.5, 0.25], ["Si", "4e", 0, 0, 0.3675]], "relaxed_in": "RPBE", "starting_structure": "a measured one from the Crystallography Open Database"}, "values": {"bulk_modulus_in_GPa": null, "shear_modulus_in_GPa": null, "Young's_modulus_in_GPa": null}, "notes_on_the_results": {"notes": ["Stiffness: no reliable result. A strained cell lies 3.6 meV per atom higher than it would if its stress were linear in the strain, so the stresses give no reliable elastic constants. That can happen where a strain lets an open shell's orbitals or spins settle into another state, or where the crystal is near an instability.", "A linear fit to the stresses all the same gives, in GPa, C₁₁ = 236, C₁₂ = 129, C₁₃ = 70.3, C₃₃ = 193, C₄₄ = 69.9, C₆₆ = 111 (atoms relaxed under strains of about 2%, x along a and y in the plane of a and b). Hill's mean of those gives a bulk modulus of 131 GPa and a shear modulus of 74.3 GPa. These numbers may be far off, and don't count as results."]}, "run_times": {"this_calculation": ["Our DFT code, RPBE relaxation in a fixed cell for the elastic constants, 8 runs (10 atoms, 1,792 k-points, spin-polarised): from 58 s (3 steps) to 10 min (4 steps) on 16 vCPUs, summing to 31 min."]}}